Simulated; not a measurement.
{"step": "CH3NH2* → CH3* + NH2*", "face": "θ-CuAl₂(101)", "about": "Part of a network of reactions for the thermal atomic layer deposition of CuAl2 on itself. The slab was cut from the crystal at rev-vdW-DF2's lattice (a = 6.044, c = 4.870 Å), and is 6.3 Å thick, with its lowest 42% of atoms held and Al and Cu outermost. In rev-vdW-DF2 its surface energy is 20% above that of the lowest face that was tried, (001), at chemical potentials midway between those of the film's equilibria with its two neighbouring solids. In rev-vdW-DF2's tests of this slab with Cl, CO and an adatom, a finer k-mesh than the energies' moved an energy of adsorption by up to 0.03 eV (2.5%), a wider cell (where the site was the same) by 0.01 eV (1.1%), and more held layers by 0.11 eV (10.4%), where the percentages are of those energies' mean size. By rev-vdW-DF2's static energies this ending would take up more Al even at the film's Al-poor limit, so a lone fragment here binds to a face that would probably be partly covered. The film is taken to be this form of the crystal, though it may grow in another, or be amorphous.", "method": "Plane-wave PAW DFT in our DFT code. rev-vdW-DF2 made the structures and vibrations, from starts that learned potentials proposed, and r²SCAN+rVV10, optB88-vdW and RPBE are single points on those structures. optB88-vdW is close kin to rev-vdW-DF2, so their agreement shows little, and RPBE has no dispersion, so it binds large fragments too weakly. A star marks what is adsorbed. Each fragment is alone in its cell on a clean face, where a film that grows is crowded and rough. Energies are electronic, with no zero-point energy unless they say so. The slab is Al48Cu24, with its lowest 30 atoms held, in a cell of 1.41 nm² by 22.5 Å, with a dipole correction. Its k-mesh is 2×2 shifted for structures and 3×3 shifted for energies, which are extrapolated from a Gaussian smearing of 0.2 eV. Each energy had a search for lower electronic states. rev-vdW-DF2's also tested for a magnet, and the other methods have spin only where it found one. Wavenumbers are with the slab held still, so by the reduced mass the stretch of a bond to one of its atoms is too low, by up to about half where that atom is much the lighter. Reactants and products are each at their lowest found, and apart, from runs that aren't among those timed here. Free molecules and solids were relaxed in rev-vdW-DF2 too, in cells and meshes of their own, and each method has one cutoff for them and the slab. Atoms count as bonded within 1.22 times the sum of their covalent radii plus 0.1 Å, and hollows of different stacking aren't told apart.", "search": "The learned potential PET-MAD began 18 scans and 40 guesses with the bonds half made, and refined the lowest, which it also tried at 24 other places. Another learned potential climbed from 32 copies of the lowest tops. DFT tried 3 of the lowest paths, and a lower one may exist. Moves between sites and conformers are taken to be faster than the step. One calculator jumped between all these structures, which is the likely cause of any warning on its trajectory's energy.", "known_errors": ["Against 15 barriers of small molecules on Ru, Rh, Ir and NiAl, derived from measurements (three are those of functionals that match molecular beams, one of them RPBE), the mean absolute error was 0.41 eV (46% of the mean size) in rev-vdW-DF2, 0.50 (55%) in r²SCAN+rVV10, 0.35 (39%) in optB88-vdW and 0.16 (18%) in RPBE. On average rev-vdW-DF2 put the 7 from the gas 0.56 eV (77%) too low, the 5 splittings on the surface 0.29 eV (31%) too low and the 3 recombinations 0.28 eV (22%) too high. In rev-vdW-DF2, 29 differences between them of over 0.2 eV (0.87 on average) were 58% off, and 86% had the right sign. So rev-vdW-DF2 missed our pass mark (0.2 eV and 25%, with differences under 50% off and 85% right in sign). RPBE met it. Trends between faces are barely tested. No measured case had a halogen, a precursor or a large ligand, or was on Mo or a silicide.", "A random 162 steps were searched again on PET-MAD alone, about three times as hard and from another seed. In rev-vdW-DF2 its top was over 0.1 eV lower (about 14% of a typical barrier) in 24, and that much higher in 11. Only 10 of the lower ones were converged saddles that lead to the products, and those were at most 0.5 eV lower.", "As a test of the program alone, VASP made r²SCAN+rVV10 single points on the same structures for 1099 steps of smaller fragments without spin. Its barriers differed from our DFT code's by a mean 0.004 eV (0.6% of their mean size), and by at most 0.03."], "outcome": "The top is a saddle that was converged on DFT's forces, with a negative curvature along its mode. DFT relaxations from its two sides gave the structures before and after it. Those could stop at 0.05 eV/Å, so either may be a shelf and no true minimum.", "top_above_the_reactants_eV": {"rev-vdW-DF2": 1.69, "r²SCAN+rVV10": 1.78, "optB88-vdW": 1.63, "RPBE": 1.84, "range": "0.21 eV, 12% of their mean size (0.15 eV without RPBE)"}, "top_above_the_free_molecule_eV": {"rev-vdW-DF2": 0.63, "r²SCAN+rVV10": 0.55, "optB88-vdW": 0.57, "RPBE": 1.28, "range": "0.73 eV, 96% of their mean size (0.08 eV without RPBE)", "signs": "agree"}, "reaction_energy_eV": {"rev-vdW-DF2": -0.65, "r²SCAN+rVV10": -0.88, "optB88-vdW": -0.72, "RPBE": -0.59, "range": "0.29 eV, 41% of their mean size (0.23 eV without RPBE)", "signs": "agree"}, "rates": {"about": "By transition-state theory, at kT/h over the highest in free energy of the top and the two sides, with no tunnelling, diffusion or count of equivalent paths. Where two fragments meet, a constant is per site, and is to be multiplied by both coverages. The adsorbate's atoms vibrate harmonically on a rigid slab, with imaginary modes and those under 50 cm⁻¹ raised to that, which understates the entropy of what is loosely bound.", "°C": [200, 300, 400], "forward": {"rev-vdW-DF2_zero_point_change_to_the_top_eV": -0.15, "rev-vdW-DF2_prefactor_over_the_top_at_300_°C_per_s": "2.4e+12", "log10_rate_constant_per_s": {"rev-vdW-DF2": [-4.1, -1.1, 1.0], "r²SCAN+rVV10": [-5.0, -1.9, 0.3], "optB88-vdW": [-3.5, -0.6, 1.4], "RPBE": [-5.7, -2.5, -0.2], "range": [2.2, 1.9, 1.6], "range_without_RPBE": [1.5, 1.3, 1.1]}}, "backward": {"rev-vdW-DF2_zero_point_change_to_the_top_eV": -0.01, "rev-vdW-DF2_prefactor_over_the_top_at_300_°C_per_s": "2.5e+12", "log10_rate_constant_per_s": {"rev-vdW-DF2": [-12.5, -8.1, -5.1], "r²SCAN+rVV10": [-15.9, -11.0, -7.5], "optB88-vdW": [-12.7, -8.3, -5.2], "RPBE": [-13.5, -9.0, -5.8], "range": [3.4, 2.9, 2.4], "range_without_RPBE": [3.4, 2.9, 2.4]}}, "from_the_gas": {"about": "Of an ideal gas that is trapped at every collision, and then either leaves or takes this step, on 15 sites a nm².", "collisions_per_site_and_s_at_10_Pa": [14000.0, 13000.0, 12000.0], "log10_chance_per_collision": {"rev-vdW-DF2": [-10.0, -8.8, -7.9], "r²SCAN+rVV10": [-9.2, -8.1, -7.3], "optB88-vdW": [-9.4, -8.3, -7.5], "RPBE": [-17.0, -14.6, -12.8], "range": [7.8, 6.5, 5.5], "range_without_RPBE": [0.8, 0.7, 0.6]}}}, "in_rev-vdW-DF2": {"apart": {"CH3NH2*": "N to 1 Al", "CH3*": "C to 1 Al", "NH2*": "N to 1 Al and 1 Cu"}, "along_the_path": {"before": {"eV_against_the_top_on_the_structures_mesh": -1.69, "parting_C1–N5_Å": 1.49, "bonded": "N to 1 Al"}, "top": {"eV_against_the_top_on_the_structures_mesh": 0.0, "parting_C1–N5_Å": 2.16, "bonded": "N to 1 Al"}, "after": {"eV_against_the_top_on_the_structures_mesh": -2.26, "parting_C1–N5_Å": 4.47, "bonded": "C to 1 Al; N to 1 Al and 1 Cu"}}, "at_the_top": {"bonds_to_the_slab_Å": {"N5–Al(s)": [1.92]}, "own_bonds_Å": {"C1–H2": 1.09, "C1–H3": 1.08, "C1–H4": 1.09, "N5–H6": 1.03, "N5–H7": 1.03}, "bader_charge_e": -0.57, "bader_charges_e": {"C1": -0.17, "H2": 0.04, "H3": 0.06, "H4": 0.06, "N5": -1.26, "H6": 0.35, "H7": 0.35}, "work_function_eV": {"clean": 4.6, "with_it": 4.07}, "largest_move_of_a_slab_atom_Å": 0.19, "wavenumbers_cm-1": "529i 111 134 159 209 236 435 463 707 716 753 823 930 1286 1348 1491 2971 3149 3210 3321 3422", "structure_Å": "C1 0.00 0.00 1.71; H2 0.52 -0.16 0.77; H3 -0.84 0.67 1.79; H4 0.26 -0.63 2.56; N5 1.35 1.68 1.86; H6 2.19 1.26 2.26; H7 0.93 2.30 2.57; Al(s) 1.47 2.43 0.09"}}, "notes": ["No barrier was sought between the gas and its adsorbed state."], "run_times": ["a search for a fragment's poses with the learned potential PET-MAD (79 atoms): 148 s on 16 vCPUs (AMD EPYC).", "a search for a step's saddles with the learned potential PET-MAD (79 atoms): 1,531 s on 16 vCPUs (Intel Xeon).", "rev-vdW-DF2 search for a saddle and its ends in our DFT code, with the learned potential PET-MAD choosing the steps (79 atoms): 1,890 s on 16 vCPUs (Intel Xeon).", "rev-vdW-DF2 relaxation of a slab in our DFT code (72 atoms): 53 s on 16 vCPUs (Intel Xeon).", "rev-vdW-DF2 single point on a slab in our DFT code, with a search for lower electronic states, 3 runs (72 to 79 atoms): 18 to 276 s each on 16 vCPUs (AMD EPYC, Intel Xeon).", "r²SCAN+rVV10 single point on a slab in our DFT code, with a search for lower electronic states, 2 runs (72 to 79 atoms): 128 to 152 s each on 16 vCPUs (AMD EPYC, Intel Xeon).", "optB88-vdW single point on a slab in our DFT code, with a search for lower electronic states, 2 runs (72 to 79 atoms): 28 to 145 s each on 16 vCPUs (AMD EPYC, Intel Xeon).", "RPBE single point on a slab in our DFT code, with a search for lower electronic states, 2 runs (72 to 79 atoms): 21 to 33 s each on 16 vCPUs (AMD EPYC).", "searches for saddles and their ends with a learned potential, and not DFT (79 atoms): 29 s on one shared H100.", "rev-vdW-DF2 force constants of an adsorbate by finite differences in our DFT code, 2 runs (79 atoms): 295 to 624 s each on 16 vCPUs (Intel Xeon)."]}